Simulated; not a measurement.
{"formula": "Zn4Mn5Te3O18", "space_group": "C2/c", "property": "refractive index and optical absorption", "method": {"name": "r²SCAN+U by independent particles, moved to HSE06's gap, without excitons, local fields, phonons or spin–orbit coupling", "program": "dft", "known_error": "We have no test on magnets, and in our tests on 54 other crystals with direct gaps over 1.2 eV, it missed the refractive index measured below the gap by 3% on average."}, "notes": ["In a magnet one shift for all transitions is crude, and those within an ion's own shell, which colour many such crystals, are missing. If p, d or f levels of Te form a band edge, spin–orbit coupling mixes them, which can brighten a weak or forbidden transition, though not one that parity forbids, and can shrink the spread between polarisations.", "The onsets share the error of HSE06's gap. In our tests on eight chalcogenides of divalent manganese, HSE06 missed the measured gap by 0.3 eV on average, and was about 1 eV too narrow in the one oxide.", "The remaining notes are on the crystal's structure and ground state.", "In our tests on oxides of divalent Mn or Ni, the gap in r²SCAN with a U was mostly too narrow, by up to 1.8 eV.", "r²SCAN+U can choose the wrong magnetic order, or give one to a crystal that really has none."], "caution": "Some of these results are doubtful; see the notes after them.", "structure": {"cell": {"a": 15.109, "b": 8.926, "c": 10.547, "beta": 92.43}, "sites": [["Zn", "8f", 0.0271, 0.3513, 0.054], ["Zn", "8f", 0.2037, 0.1445, 0.9257], ["Mn", "4e", 0, 0.8006, 0.25], ["Mn", "8f", 0.1408, 0.1365, 0.253], ["Mn", "8f", 0.1592, 0.2738, 0.5562], ["Te", "4a", 0, 0, 0], ["Te", "8f", 0.1634, 0.4981, 0.3052], ["O", "8f", 0.0715, 0.0294, 0.6519], ["O", "8f", 0.0755, 0.1629, 0.9444], ["O", "8f", 0.0668, 0.159, 0.4242], ["O", "8f", 0.0792, 0.4898, 0.4403], ["O", "8f", 0.1019, 0.3479, 0.2052], ["O", "8f", 0.1016, 0.3455, 0.7172], ["O", "8f", 0.2247, 0.3371, 0.3902], ["O", "8f", 0.2402, 0.3548, 0.8968], ["O", "8f", 0.2517, 0.4869, 0.6745]], "relaxed_in": "r²SCAN+U (U = 1.7 eV on Mn)", "starting_structure": "a calculated one from the Materials Project"}, "values": {"refractive_index_at_long_wavelengths": 1.97, "electronic_permittivity": 3.86, "refractive_index_at_589_nm": 2.04, "refractive_index_at_589_nm_by_polarisation": {"at 8° from c": 2.01, "nearly perpendicular to the bc plane": 2.04, "along b": 2.06}, "birefringence_at_long_wavelengths": 0.031, "birefringence_at_589_nm": 0.046, "abbe_number": null, "onset_of_direct_absorption_at_1_per_μm_eV": 2.67, "onset_above_band_gap_eV": 0.71, "onset_of_direct_absorption_at_10_per_μm_eV": 3.95, "direct_absorption_at_589_nm_per_μm": 0.27, "efficiency_of_an_ideal_solar_cell_0.5_μm_thick_by_direct_absorption_percent": 10.6}, "ground_state": {"method": "r²SCAN+U", "program": "dft", "energy_above_hull_meV_per_atom": 24, "magnetic_order": "antiferromagnetic"}, "notes_on_the_results": {"notes": ["Every transition is moved up by 0.93 eV, which makes the least direct gap 1.95 eV, as in HSE06. That is also its band gap.", "The transition across r²SCAN+U's least direct gap, at Γ, is weak: its Kane energy 2|p|²/m is 0.07 eV, as a mean over polarisations. No transition at that point up to 3.0 eV higher has a mean Kane energy of 1 eV.", "Direct absorption that is under 1 per μm, but can still matter in a thick piece, begins at the least direct gap of 1.95 eV.", "Some polarisation reaches 1 per μm at 2.54 eV, and at 3.03 eV all of them do, a spread of 0.48 eV. The first polarisation lies along b and the last at 13° from c, 90° apart.", "Light of 589 nm lies above the direct gap, so the index there is the real part of a complex one, which we haven't tested and which can change fast with the wavelength. The mean index rises by 0.0494 from 656 to 486 nm, for an Abbe number of 21.0, which doesn't count, since the crystal absorbs at or near those wavelengths.", "Sunlight (AM1.5G) offers 15.7 mA/cm² above the band gap of 1.95 eV, of which a film 500 nm thick on a mirror, with no reflection at its front, absorbs 7.0. With only the radiative loss of a perfect absorber with that gap, a film's efficiency would be 10.6%."]}, "run_times": {"this_property": ["HSE06 single point with band energies (60 atoms, 9 k-points, bands at 5 k-points, spin-polarised): 1.9 min on 32 vCPUs (Intel Xeon).", "r²SCAN+U single point with independent-particle optics (60 atoms, 60 k-points, 30-point k-mesh for the optics, 490 bands, k·p interpolation between the k-points, spin-polarised): 14 min on 16 vCPUs (Intel Xeon).", "r²SCAN+U single point with independent-particle optics (60 atoms, 60 k-points, 1 k-point for the optics, 124 empty bands, spin-polarised): 9.5 min on 16 vCPUs (Intel Xeon).", "Together these used 7.3 vCPU-hours."]}}